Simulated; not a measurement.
{"formula": "ZrRh2Al5", "space_group": "I4/mmm", "property": "Bader charges", "method": {"name": "r²SCAN, with Bader's analysis of the density", "program": "our DFT code", "known_error": "In our tests on over 100 crystals, our DFT code's and VASP's mean charges of an element differed by 0.01 e in the median, and by about 0.3 e at most, in perchlorates, where our DFT code's match a calculation with all the electrons."}, "notes": ["Sites are numbered by element in the order of the structure's list, and are given only where an element's atoms differ by 0.05 e or more.", "A Bader charge is not an oxidation state: in a salt it's usually smaller, and in an alloy it also counts how the atoms share the space.", "Our own script averages the atoms' charges, and gives any maximum of the density on a bond between two like atoms of a non-metal or metalloid to those atoms.", "Electrons between the atoms, as in an electride, count as an atom's unless the density has a maximum there."], "values": {"mean_charges_e": {"Zr": 0.92, "Rh": -2.68, "Al": 0.89}, "charges_of_unlike_sites_e": {"Al1": -0.41, "Al2": 1.21}, "mean_basin_volumes_Å3": {"Zr": 16.7, "Rh": 24.4, "Al": 11.7}}, "structure": {"cell": {"a": 4.076, "c": 14.901}, "sites": [["Zr", "2a", 0, 0, 0], ["Rh", "4e", 0, 0, 0.2386], ["Al", "2b", 0, 0, 0.5], ["Al", "8g", 0, 0.5, 0.145]], "relaxed_in": "r²SCAN", "starting_structure": "a calculated one from the Alexandria database"}, "ground_state": {"method": "r²SCAN", "program": "our DFT code", "energy_above_hull_meV_per_atom": 78, "magnetic_order": "none"}, "run_times": {"this_property": ["Our DFT code, r²SCAN single point with Bader charges (8 atoms, 800 k-points): 28 s on 4 vCPUs (AMD EPYC)."]}}